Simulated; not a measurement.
{"series": "Ions by the loss of Cl from IrClₙBr, in the gas", "what_changes": "the number of Cl ligands, n", "about": "These values are gathered from the members' own records, and the series may have further members that aren't given here. A pair of members is compared in the methods that have both. The methods disagree on it if two put it in opposite orders, each by more than any stated margin, and it's otherwise too close to tell if one is within that margin. Signs are counted likewise. A percentage is null where the mean size is within the margin. Agreement between methods doesn't show that they're right.", "quantities": [{"quantity": "the threshold at 0 K of dissociative attachment, with the electron on what is lost, in eV", "methods_and_checks": ["A threshold is the least energy that an electron has to bring for the parts at rest, with no barrier or resonance calculated, and a negative one means that the step gives out energy. Single points in PySCF, in a triple-zeta basis with diffuse functions (quadruple zeta for CCSD(T)), on ωB97X-D3(BJ) structures, with a shared spin–orbit shift and, unless the value is vertical, zero-point energy. A member may never have been made. Each ion has the lowest form that any start reached. Other isomers weren't searched for, and may lie lower. Thresholds of attachment aren't checked against measurements."], "members": [{"member": "e⁻ + IrClBr → IrBr + Cl⁻", "ωB97M-V": 0.29, "PBE0-D3(BJ)": 0.46, "r²SCAN-D4": 0.59, "B2GP-PLYP-D3(BJ)": 0.35, "CCSD(T)": 0.39}, {"member": "e⁻ + IrCl2Br → IrClBr + Cl⁻", "ωB97M-V": -1.18, "PBE0-D3(BJ)": -0.89, "r²SCAN-D4": -0.79, "B2GP-PLYP-D3(BJ)": -0.92, "CCSD(T)": -1.04}, {"member": "e⁻ + IrCl3Br → IrCl2Br + Cl⁻", "note": "The doublet of IrCl3Br lies too close to its quartet to be sure of its spin.", "ωB97M-V": -1.53, "PBE0-D3(BJ)": -1.2, "r²SCAN-D4": -0.98, "B2GP-PLYP-D3(BJ)": -1.29, "CCSD(T)": -1.42}], "agreement": {"margin": 0.05, "all methods": {"on_each_member's_sign": {"agree": 3, "disagree": 0}, "on_each_pair's_order": {"agree": 3, "disagree": 0}}, "PBE0-D3(BJ) against ωB97M-V": {"on_each_member's_sign": {"agree": 3, "disagree": 0}, "on_each_pair's_order": {"agree": 3, "disagree": 0}, "mean_difference": 0.263, "mean_absolute_difference_as_percent_of_the_mean_size": 26.3, "mean_absolute_difference_in_changes_between_members_as_percent_of_their_mean_size": 8.8}, "r²SCAN-D4 against ωB97M-V": {"on_each_member's_sign": {"agree": 3, "disagree": 0}, "on_each_pair's_order": {"agree": 3, "disagree": 0}, "mean_difference": 0.413, "mean_absolute_difference_as_percent_of_the_mean_size": 41.3, "mean_absolute_difference_in_changes_between_members_as_percent_of_their_mean_size": 13.7}, "B2GP-PLYP-D3(BJ) against ωB97M-V": {"on_each_member's_sign": {"agree": 3, "disagree": 0}, "on_each_pair's_order": {"agree": 3, "disagree": 0}, "mean_difference": 0.187, "mean_absolute_difference_as_percent_of_the_mean_size": 18.7, "mean_absolute_difference_in_changes_between_members_as_percent_of_their_mean_size": 11.0}, "CCSD(T) against ωB97M-V": {"on_each_member's_sign": {"agree": 3, "disagree": 0}, "on_each_pair's_order": {"agree": 3, "disagree": 0}, "mean_difference": 0.117, "mean_absolute_difference_as_percent_of_the_mean_size": 11.7, "mean_absolute_difference_in_changes_between_members_as_percent_of_their_mean_size": 2.2}}}, {"quantity": "the threshold at 0 K of dissociative ionisation, in eV", "methods_and_checks": ["A threshold is the least energy that an electron has to bring for the parts at rest, with no barrier or resonance calculated, and a negative one means that the step gives out energy. Single points in PySCF, in a triple-zeta basis with diffuse functions (quadruple zeta for CCSD(T)), on ωB97X-D3(BJ) structures, with a shared spin–orbit shift and, unless the value is vertical, zero-point energy. A member may never have been made. Each ion has the lowest form that any start reached. Other isomers weren't searched for, and may lie lower. The check that follows covers only the members that are marked as within it. On 16 measured thresholds of dissociative ionisation (of halomethanes, three hydrides and three carbonyls), ωB97M-V is off by a mean of 0.25 eV (2.1%), which passes the limit of 3% that was set beforehand, as do its trends."], "members": [{"member": "e⁻ + IrClBr → IrBr⁺ + Cl + 2 e⁻", "ωB97M-V": 12.77, "PBE0-D3(BJ)": 12.78, "r²SCAN-D4": 12.95, "B2GP-PLYP-D3(BJ)": 12.71, "CCSD(T)": 12.72}, {"member": "e⁻ + IrCl2Br → IrClBr⁺ + Cl + 2 e⁻", "note": "The triplet of IrClBr⁺ lies too close to its quintet to be sure of its spin.", "ωB97M-V": 12.32, "PBE0-D3(BJ)": 12.22, "r²SCAN-D4": 12.32, "B2GP-PLYP-D3(BJ)": 12.27, "CCSD(T)": 12.28}, {"member": "e⁻ + IrCl3Br → IrCl2Br⁺ + Cl + 2 e⁻", "note": "The methods disagree on the spin of IrCl2Br⁺: the doublet is lower in B2GP-PLYP-D3(BJ), by up to 0.04 eV. The relaxed IrCl2Br⁺ is taken as the quartet in every method. The doublet of IrCl3Br lies too close to its quartet to be sure of its spin.", "ωB97M-V": 11.65, "PBE0-D3(BJ)": 11.66, "r²SCAN-D4": 11.72, "B2GP-PLYP-D3(BJ)": 11.5, "CCSD(T)": 11.58}], "agreement": {"margin": 0.05, "all methods": {"on_each_member's_sign": {"agree": 3, "disagree": 0}, "on_each_pair's_order": {"agree": 3, "disagree": 0}}, "PBE0-D3(BJ) against ωB97M-V": {"on_each_member's_sign": {"agree": 3, "disagree": 0}, "on_each_pair's_order": {"agree": 3, "disagree": 0}, "mean_difference": -0.0267, "mean_absolute_difference_as_percent_of_the_mean_size": 0.3, "mean_absolute_difference_in_changes_between_members_as_percent_of_their_mean_size": 9.8}, "r²SCAN-D4 against ωB97M-V": {"on_each_member's_sign": {"agree": 3, "disagree": 0}, "on_each_pair's_order": {"agree": 3, "disagree": 0}, "mean_difference": 0.0833, "mean_absolute_difference_as_percent_of_the_mean_size": 0.7, "mean_absolute_difference_in_changes_between_members_as_percent_of_their_mean_size": 16.1}, "B2GP-PLYP-D3(BJ) against ωB97M-V": {"on_each_member's_sign": {"agree": 3, "disagree": 0}, "on_each_pair's_order": {"agree": 3, "disagree": 0}, "mean_difference": -0.0867, "mean_absolute_difference_as_percent_of_the_mean_size": 0.7, "mean_absolute_difference_in_changes_between_members_as_percent_of_their_mean_size": 8.9}, "CCSD(T) against ωB97M-V": {"on_each_member's_sign": {"agree": 3, "disagree": 0}, "on_each_pair's_order": {"agree": 3, "disagree": 0}, "mean_difference": -0.0533, "mean_absolute_difference_as_percent_of_the_mean_size": 0.4, "mean_absolute_difference_in_changes_between_members_as_percent_of_their_mean_size": 2.7}}}, {"quantity": "the threshold at 0 K of dissociative attachment, with the electron on what remains, in eV", "methods_and_checks": ["A threshold is the least energy that an electron has to bring for the parts at rest, with no barrier or resonance calculated, and a negative one means that the step gives out energy. Single points in PySCF, in a triple-zeta basis with diffuse functions (quadruple zeta for CCSD(T)), on ωB97X-D3(BJ) structures, with a shared spin–orbit shift and, unless the value is vertical, zero-point energy. A member may never have been made. Each ion has the lowest form that any start reached. Other isomers weren't searched for, and may lie lower. Thresholds of attachment aren't checked against measurements."], "members": [{"member": "e⁻ + IrClBr → IrBr⁻ + Cl", "note": "The doublet of IrBr⁻ lies too close to its quartet to be sure of its spin.", "ωB97M-V": 2.04, "PBE0-D3(BJ)": 2.07, "r²SCAN-D4": 2.14, "B2GP-PLYP-D3(BJ)": 1.92, "CCSD(T)": 1.86}, {"member": "e⁻ + IrCl2Br → IrClBr⁻ + Cl", "ωB97M-V": -0.7, "PBE0-D3(BJ)": -0.36, "r²SCAN-D4": -0.14, "B2GP-PLYP-D3(BJ)": -0.52, "CCSD(T)": -0.64}, {"member": "e⁻ + IrCl3Br → IrCl2Br⁻ + Cl", "note": "The doublet of IrCl3Br lies too close to its quartet to be sure of its spin. The quartet of IrCl2Br⁻ lies too close to its doublet to be sure of its spin.", "ωB97M-V": -1.48, "PBE0-D3(BJ)": -0.94, "r²SCAN-D4": -0.5, "B2GP-PLYP-D3(BJ)": -1.12, "CCSD(T)": -1.34}], "agreement": {"margin": 0.05, "all methods": {"on_each_member's_sign": {"agree": 3, "disagree": 0}, "on_each_pair's_order": {"agree": 3, "disagree": 0}}, "PBE0-D3(BJ) against ωB97M-V": {"on_each_member's_sign": {"agree": 3, "disagree": 0}, "on_each_pair's_order": {"agree": 3, "disagree": 0}, "mean_difference": 0.303, "mean_absolute_difference_as_percent_of_the_mean_size": 21.6, "mean_absolute_difference_in_changes_between_members_as_percent_of_their_mean_size": 14.5}, "r²SCAN-D4 against ωB97M-V": {"on_each_member's_sign": {"agree": 3, "disagree": 0}, "on_each_pair's_order": {"agree": 3, "disagree": 0}, "mean_difference": 0.547, "mean_absolute_difference_as_percent_of_the_mean_size": 38.9, "mean_absolute_difference_in_changes_between_members_as_percent_of_their_mean_size": 25.0}, "B2GP-PLYP-D3(BJ) against ωB97M-V": {"on_each_member's_sign": {"agree": 3, "disagree": 0}, "on_each_pair's_order": {"agree": 3, "disagree": 0}, "mean_difference": 0.14, "mean_absolute_difference_as_percent_of_the_mean_size": 15.6, "mean_absolute_difference_in_changes_between_members_as_percent_of_their_mean_size": 13.6}, "CCSD(T) against ωB97M-V": {"on_each_member's_sign": {"agree": 3, "disagree": 0}, "on_each_pair's_order": {"agree": 3, "disagree": 0}, "mean_difference": 0.00667, "mean_absolute_difference_as_percent_of_the_mean_size": 9.0, "mean_absolute_difference_in_changes_between_members_as_percent_of_their_mean_size": 9.1}}}]}